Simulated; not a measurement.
{"formula": "RbNa2TlBr6", "space_group": "R3", "property": "spin–orbit splittings at the band edges", "method": {"name": "r²SCAN with spin–orbit coupling", "program": "dft", "known_error": "In our tests on 11 semiconductors with no atom heavier than tellurium, r²SCAN's split-off energies were typically 5% under the measured ones (in Carrier and Wei, arXiv:cond-mat/0403409), while its gaps are usually too narrow, and its spin splittings have had only one test against measurement (Sakano et al., arXiv:1205.3005)."}, "notes": ["The bands, and so the gap, were made self-consistent with spin–orbit coupling, with no atom moved.", "Coordinates of k are in the reciprocal axes of the conventional cell.", "The remaining notes are on the crystal's structure and ground state.", "The gap of a halide in r²SCAN+rVV10 is typically 25 to 35% too narrow, by our tests.", "With spin–orbit coupling a gap in r²SCAN+rVV10 is usually too narrow, so it needn't be nearer the real one than the gap without."], "structure": {"cell": {"a": 7.443, "c": 20.362}, "sites": [["Rb", "3a", 0, 0, 0], ["Na", "3a", 0, 0, 0.1986], ["Na", "3a", 0, 0, 0.7188], ["Tl", "3a", 0, 0, 0.529], ["Br", "9b", 0.0205, 0.3509, 0.1219], ["Br", "9b", 0.0907, 0.7437, 0.2823]], "relaxed_in": "r²SCAN+rVV10", "starting_structure": "a calculated one from the Alexandria database"}, "values": {"r²SCAN_gap_without_the_coupling_eV": 2.02, "r²SCAN_gap_with_the_coupling_eV": 1.9, "valence_top_at": "near k = (0, 0, 1)", "conduction_bottom_at": "Γ", "valence_spin_splitting_meV": 33, "valence_spin_splitting_coefficient_α_eV_Å": 0.13, "conduction_spin_splitting_meV": 0, "conduction_spin_splitting_coefficient_α_eV_Å": 0.06}, "ground_state": {"method": "r²SCAN+rVV10", "program": "dft", "energy_above_hull_meV_per_atom": 46, "magnetic_order": "none"}, "notes_on_the_results": {"notes": ["Without the coupling, the valence edge at the zone-boundary point k = (0, 0.5, 1) has three levels within 239 meV. With it, the second pair of levels there lies 158 meV lower than the first, and the third 294 meV lower. The closest fit to one threefold level has a split-off energy of 136 meV. That doesn't count as a value, since without the coupling another level lies only 108 meV beyond them, and may be among those pairs.", "Without the coupling, the conduction edge isn't a threefold level that lies clear of the other bands, so it gets no split-off energy.", "Spins at the valence edge: the band's two branches lie 33 meV apart. The edge lies 0.154 Å⁻¹ from the zone-boundary point k = (0, 0, 1.5), where time reversal makes them meet, and 10 meV higher than the band there. Near that point they part by 2αk, with a linear coefficient α of 0.13 eV Å along [0 0 1] and next to nothing across it. The spins keep mostly to one axis, along [0 0 1]. Their component along it makes up 100% of their squared length, with each direction of k weighted by its splitting squared. Rashba's pattern makes up 0% of the spins' squared length, with the same weights.", "Spins at the conduction edge: the band's two branches lie within 1 meV of each other. Near Γ they part by 2αk, with a linear coefficient α of 0.06 eV Å across [0 0 1] and under 0.05 along it. The spins circle round the point at right angles to k, in Rashba's pattern. Their component along any one axis makes up at most 46% of their squared length, with each direction of k weighted by its splitting squared. Rashba's pattern makes up 88% of the spins' squared length, with the same weights."]}, "run_times": {"this_property": ["r²SCAN single point, 2 runs (10 atoms): 11 s (3×3×3 k-mesh) and 24 s (5×5×5 k-mesh) on 4 vCPUs (Intel Xeon).", "r²SCAN single point with band energies, 2 runs (10 atoms, 3×3×3 k-mesh): 22 s (bands at 32 k-points) and 27 s (bands at 51 k-points) on 4 vCPUs (Intel Xeon).", "r²SCAN+SOC single point with band energies (10 atoms, 3×3×3 k-mesh, with a search for the band edges over many further k-points): 21 s on 16 vCPUs (Intel Xeon).", "Together these used 11 vCPU-minutes."]}}